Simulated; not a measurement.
{"formula": "TiCoRuGa", "space_group": "F-43m", "property": "orbital make-up of the electronic states", "method": {"name": "r²SCAN, with Löwdin's projections of the states", "program": "our DFT code", "known_error": "In our tests on 61 crystals, our DFT code and VASP agreed within 0.05 eV on a centre and 1 point on a share nine times in ten, but another choice of orbitals often changes a share by 10 to 60% of itself, and typically moves a centre by 0.1 eV, or by 0.3 for an early metal's d and 0.7 for a metal's p."}, "notes": ["Our DFT code projects the states on free atoms' orbitals, made orthogonal by Löwdin's method, and our own script averages over energy, so counts and shares are approximate.", "A shell's centre is the mean energy of the middle 80% of its filled states, over all its element's atoms, and its marks are the means around their 10% and 90% points. Its count includes its share of the bonds, so a formally empty shell has one too.", "Energies are from the Fermi level, and states are counted down to −12 eV, or −17 for Ti 3d, Ga 4s and Ga 4p. A shell may have gaps between its marks, so its centre is a mean and needn't be a level. Weight in a distant band can pull a mark far out, and the centre too.", "Densities of states are of both spins, and are converged to about 5%, except beside narrow peaks and in dips. Those at the Fermi level are averaged over about 0.1 eV, so beside a steep edge they take in its tail.", "The rest of the states lies in shells that aren't named, such as most elements' outer s, or in no orbital, as between the atoms. Most metals' empty p shells aren't projected on, so their neighbours' counts and shares take in part of that weight."], "caution": "The crystal's structure or ground state is in some doubt; see the notes after the results.", "structure": {"cell": {"a": 5.921}, "sites": [["Ti", "4a", 0, 0, 0], ["Co", "4c", 0.25, 0.25, 0.25], ["Ru", "4d", 0.75, 0.75, 0.75], ["Ga", "4b", 0.5, 0.5, 0.5]], "relaxed_in": "r²SCAN", "starting_structure": "a calculated one, made by putting other elements into a structure from the Materials Project or the Crystallography Open Database and relaxing it with the learned potential PET-OMat"}, "values": {"filled_shells": {"Ti 3d": {"electrons_per_atom": 2.8, "centre_eV": -2.76, "lower_mark_eV": -5.4, "upper_mark_eV": -1.2}, "Co 3d": {"electrons_per_atom": 7.9, "centre_eV": -2.12, "lower_mark_eV": -3.7, "upper_mark_eV": -1.2}, "Ru 4d": {"electrons_per_atom": 7.5, "centre_eV": -2.94, "lower_mark_eV": -5.0, "upper_mark_eV": -1.4}, "Ga 4s": {"electrons_per_atom": 1.2, "centre_eV": -7.85, "lower_mark_eV": -9.2, "upper_mark_eV": -3.0}, "Ga 4p": {"electrons_per_atom": 2.5, "centre_eV": -3.95, "lower_mark_eV": -5.9, "upper_mark_eV": -1.4}}, "states_at_the_fermi_level_per_eV_per_atom": 0.065, "mean_states_per_eV_per_atom_in_ranges_from_the_fermi_level": {"−1.5 to 0 eV": 0.62, "−0.3 to 0 eV": 0.034, "0 to 0.3 eV": 0.29, "0 to 1.5 eV": 0.73}, "shares_at_the_fermi_level_percent": {"Co 3d": 52, "Ru 4d": 30, "Ti 3d": 13, "Ga 4p": 3, "the rest": 2}, "states_at_the_fermi_level_per_eV_per_atom_of_its_element": {"Ti 3d": 0.035, "Co 3d": 0.13, "Ru 4d": 0.078, "Ga 4s": 0.0, "Ga 4p": 0.008}}, "ground_state": {"method": "r²SCAN", "program": "our DFT code", "energy_above_hull_meV_per_atom": 0, "magnetic_order": "none"}, "notes_on_the_results": {"notes": ["Within 1.5 eV of the Fermi level the density of states, per eV and atom and averaged over about 0.1 eV, is highest (1.77) at −1.30 eV. It stays above half of that from −2.43 to −0.98 eV, which reaches beyond those 1.5 eV. Within 1.5 eV of the Fermi level it is lowest (0.032) at −0.15 eV.", "The remaining notes are on the crystal's structure and ground state.", "The ground state's bands, in r²SCAN, touch or overlap only slightly, and that functional can close a real gap."]}, "run_times": {"this_property": ["Our DFT code, r²SCAN single point with density of states (4 atoms, 10×10×10 k-mesh, 19×19×19 k-mesh for the density of states): 19 s on 4 vCPUs (AMD EPYC)."]}}